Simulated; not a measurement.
{"material": "amorphous SiO₂/largely crystalline HfO₂ with an oxide layer of 50% Ba and 50% In, at 3.6×10¹⁴ cations/cm²", "family": "thinner and thicker dipole layers between amorphous silica and largely crystalline hafnia", "design": {"dopant": "Ba", "codopant": "In", "share": 50, "cations": 4}, "added_cations_1e14_per_cm2": {"Ba": 1.81, "In": 1.81}, "method": "Learned potentials made this structure. NEP89 quenched the two films, and PET-MAD relaxed them, and then, with every mass set to 25 u, melted the middle of the stack at 5000 K, held it at 3200 K for 4.5 ps, cooled it to 1400 K in 9 ps and then to 100 K, and relaxed it. r²SCAN at 500 eV (PAW, Γ point, dipole correction) then relaxed it for up to 12 steps, towards 0.12 eV/Å. Atoms tagged 0 stayed where the potentials put them, and those tagged 2 moved as one body. The undoped stacks' and crystalline oxides' values were calculated beforehand in the DFT code, with the same PAW files. A threshold shift is the vacuum step of a blank, which is the same stack with a layer of HfO₂, less this stack's. The blank's layer has as many cations as this one. What HSE06 adds to the blank is taken from a blank with eight. No cell was tested for whether bonds still join the silica to the hafnia.", "check_against_measurements": "At this dose the method failed its check. With La, Al and Y, mean shifts from the blank were 0.165 V off, where predicting no shift gives 0.166, though the three came out in the measured order. From the stack with no layer, which wasn't the check's zero, they were 0.05 V off. The measured values were interpolated or scaled from other doses, and the other elements and quantities are unchecked at this one. No measured shift was compared for Ba. No measured shift was compared for In.", "limits": "There is no silicon channel, gate metal or fixed charge, and the layer was put at the interface by hand. The potentials have no explicit long-range electrostatics. PET-MAD's energies favour large dipoles more than r²SCAN's do, so it probably exaggerates differences between layers. The slab's free faces can set its gap. The melt's height is fixed by an assumed volume for each oxide, which the added thickness mostly repeats.", "note": "This is one small glass. Its step scatters from glass to glass by 0.6 to 1.2 V, depending on the layer, so only the mean of many is a prediction. A state's shares are as the DFT code divides it among the atoms, and another division would give other shares.", "zero_of_the_shifts": "The blank only adds HfO₂ to HfO₂, which should shift nothing, yet its vacuum step lies 0.21 ± 0.05 V from that of the stack with no layer, for an unknown cause. So the zero of these shifts is unsure by about that much, and those from the blank were mostly more negative than the measured ones.", "threshold_shift_of_all_cells_V": {"mean": -0.468, "standard_error": 0.082, "cells": 128, "mean_from_the_stack_with_no_layer": -0.255}, "r2SCAN": {"vacuum_step_hafnia_less_silica_eV": -1.591, "slab_gap_eV": 3.397, "highest_filled_state_shares": {"Si": 0.04, "O": 0.95, "Hf": 0.0, "Ba": 0.01, "In": 0.0}, "lowest_empty_state_shares": {"Si": 0.02, "O": 0.58, "Hf": 0.07, "Ba": 0.06, "In": 0.26}, "threshold_shift_V": -0.121, "largest_force_left_eV_per_angstrom": 0.189, "dopants": {"Ba": {"effective_coordination_number": 4.38, "oxygen_bond_angstrom": 2.671, "share_of_its_oxygens_on_Si": 0.64, "share_of_its_oxygens_on_Hf": 0.45}, "In": {"effective_coordination_number": 3.87, "oxygen_bond_angstrom": 2.058, "share_of_its_oxygens_on_Si": 0.29, "share_of_its_oxygens_on_Hf": 0.57}}, "Si_O_Si_bridges": 45, "oxygens_on_one_Si": 6, "O_O_bonds": 0}, "structure_from_the_learned_potentials": {"cell_angstrom": [10.5, 10.5, 28.0], "elements": "Si O Si O O O O Si Si Si O Si Si O O O O O Si O O O Si Si O O Si O O Si Si O Si O O O O O Si O O Si O O O O O Si Si O O O O Si Si O O O O O O Si Si O O O O Si O Si O O O Hf Hf O Hf Hf O Hf Hf O O O O O O O O O Hf Hf Hf O O O O O O O Hf Hf Hf Hf O O O O Hf O O O Hf O O Hf O O O O O Hf O O O O O Hf O O O O Hf O Hf Hf Hf Hf O O O O O Hf O Ba Ba O In O O O In", "tags": "111110010000110110011101010101100001001110000101001011000001110010111011222111211211211111222111121211121212111112122212112122121112111112111221111111111", "positions_angstrom": [[6.313, 6.956, 9.552], [0.557, 0.103, 11.988], [0.759, 3.765, 10.447], [7.23, 1.152, 15.992], [7.276, 0.377, 9.78], [4.228, 0.771, 5.964], [3.615, 0.023, 8.318], [10.366, 6.666, 10.12], [8.544, 1.323, 6.08], [1.654, 8.799, 6.584], [7.317, 7.693, 6.061], [6.32, 3.353, 6.116], [7.814, 6.06, 11.737], [7.484, 3.587, 9.663], [10.498, 6.438, 8.505], [6.423, 6.037, 10.915], [8.826, 6.654, 10.611], [3.289, 8.769, 6.415], [4.272, 9.977, 6.933], [6.618, 8.443, 10.187], [0.166, 3.487, 15.566], [4.5, 4.19, 15.27], [1.027, 1.058, 5.795], [5.997, 3.157, 9.161], [3.034, 5.487, 7.981], [5.44, 2.206, 10.412], [7.544, 6.204, 6.704], [0.301, 8.156, 10.726], [8.376, 9.32, 7.944], [6.1, 1.757, 11.852], [8.335, 3.314, 11.006], [3.107, 3.1, 7.09], [0.102, 6.146, 6.925], [7.594, 2.522, 5.531], [7.888, 10.376, 5.664], [9.822, 3.028, 10.49], [9.104, 5.886, 6.397], [1.35, 9.315, 8.126], [3.302, 0.49, 13.883], [9.867, 10.467, 9.725], [0.55, 5.349, 10.852], [2.081, 4.222, 7.625], [1.308, 1.248, 7.401], [0.946, 4.78, 6.618], [2.177, 1.953, 5.017], [3.145, 0.72, 12.244], [8.712, 1.345, 7.724], [7.12, 9.756, 10.945], [7.343, 9.203, 6.664], [6.665, 4.953, 6.123], [7.714, 2.068, 11.823], [1.139, 9.95, 5.537], [6.146, 0.056, 12.003], [3.943, 5.584, 9.328], [8.544, 0.18, 8.848], [5.803, 9.532, 7.056], [6.145, 2.661, 7.594], [0.892, 7.412, 6.276], [7.179, 6.339, 8.282], [8.305, 4.554, 12.055], [1.391, 3.652, 8.988], [1.763, 1.131, 11.512], [2.012, 0.276, 8.512], [4.918, 3.121, 5.279], [3.259, 5.418, 10.737], [10.025, 1.533, 5.435], [1.882, 0.883, 9.95], [10.111, 9.614, 11.086], [5.048, 4.414, 9.09], [3.613, 2.255, 5.79], [4.767, 6.99, 9.13], [8.569, 9.459, 11.685], [1.993, 9.595, 21.134], [8.999, 7.924, 22.264], [0.26, 5.487, 20.656], [0.203, 6.199, 18.623], [9.025, 2.575, 20.089], [8.966, 2.53, 16.224], [9.008, 4.498, 21.162], [4.145, 4.837, 17.171], [5.428, 7.78, 18.422], [7.249, 6.679, 22.392], [0.43, 5.949, 14.738], [7.436, 0.931, 19.865], [5.497, 1.532, 21.839], [2.773, 9.537, 14.3], [5.798, 3.958, 17.689], [5.498, 2.598, 13.101], [5.517, 6.482, 16.787], [3.89, 1.873, 16.49], [3.74, 0.196, 21.671], [7.241, 0.196, 21.683], [5.496, 7.932, 22.258], [7.18, 8.735, 18.868], [3.737, 3.616, 19.454], [7.349, 3.661, 15.448], [2.149, 4.295, 16.93], [3.751, 9.118, 22.974], [8.684, 6.787, 16.517], [8.999, 1.528, 21.854], [0.152, 0.188, 17.979], [1.78, 2.358, 16.145], [3.843, 0.352, 17.895], [3.759, 5.49, 20.654], [3.692, 6.239, 18.665], [1.998, 1.532, 21.836], [8.955, 9.615, 17.389], [1.988, 7.025, 20.458], [7.268, 5.166, 16.919], [3.617, 1.032, 19.836], [8.95, 1.691, 18.063], [7.35, 6.161, 18.723], [1.994, 2.584, 20.036], [5.51, 4.504, 21.151], [9.069, 4.276, 17.309], [0.238, 0.194, 21.682], [5.49, 7.024, 20.452], [3.749, 6.677, 22.395], [5.568, 1.362, 18.356], [0.245, 9.114, 22.983], [5.518, 9.587, 17.153], [7.211, 0.172, 17.952], [7.238, 9.117, 22.983], [1.916, 9.746, 17.222], [2.008, 4.502, 21.153], [0.25, 6.673, 22.401], [7.282, 3.504, 19.749], [7.264, 5.488, 20.654], [0.27, 3.56, 19.628], [1.87, 1.659, 18.088], [7.708, 6.908, 13.116], [5.498, 9.597, 21.122], [5.546, 2.437, 15.231], [0.113, 1.084, 16.133], [0.387, 5.32, 16.629], [8.959, 7.748, 18.444], [5.512, 2.608, 19.991], [1.995, 7.927, 22.263], [4.837, 0.584, 14.431], [0.218, 8.796, 18.927], [0.204, 1.019, 19.865], [9.002, 7.021, 20.456], [8.993, 9.591, 21.137], [1.956, 7.845, 18.515], [9.888, 8.937, 14.541], [3.285, 4.409, 12.907], [6.737, 9.396, 14.624], [1.646, 7.141, 16.667], [1.23, 8.825, 15.37], [1.562, 2.804, 11.569], [2.408, 1.79, 14.341], [3.733, 8.854, 18.79], [9.297, 7.019, 14.396]]}, "structure_after_r2SCAN": {"cell_angstrom": [10.5, 10.5, 28.0], "elements": "Si O Si O O O O Si Si Si O Si Si O O O O O Si O O O Si Si O O Si O O Si Si O Si O O O O O Si O O Si O O O O O Si Si O O O O Si Si O O O O O O Si Si O O O O Si O Si O O O Hf Hf O Hf Hf O Hf Hf O O O O O O O O O Hf Hf Hf O O O O O O O Hf Hf Hf Hf O O O O Hf O O O Hf O O Hf O O O O O Hf O O O O O Hf O O O O Hf O Hf Hf Hf Hf O O O O O Hf O Ba Ba O In O O O In", "tags": "111110010000110110011101010101100001001110000101001011000001110010111011222111211211211111222111121211121212111112122212112122121112111112111221111111111", "positions_angstrom": [[6.294, 6.941, 9.53], [0.542, 0.094, 11.955], [0.723, 3.714, 10.426], [7.012, 0.962, 15.776], [7.273, 0.345, 9.773], [4.228, 0.771, 5.964], [3.615, 0.023, 8.318], [10.356, 6.642, 10.121], [8.544, 1.323, 6.08], [1.654, 8.799, 6.584], [7.317, 7.693, 6.061], [6.32, 3.353, 6.116], [7.767, 5.999, 11.704], [7.448, 3.575, 9.665], [10.498, 6.438, 8.505], [6.395, 5.996, 10.869], [8.822, 6.615, 10.629], [3.289, 8.769, 6.415], [4.272, 9.977, 6.933], [6.613, 8.41, 10.173], [-0.04, 3.261, 15.246], [4.142, 4.053, 14.973], [1.027, 1.058, 5.795], [5.962, 3.137, 9.16], [3.034, 5.487, 7.981], [5.428, 2.11, 10.334], [7.544, 6.204, 6.704], [0.308, 8.116, 10.736], [8.376, 9.32, 7.944], [6.054, 1.673, 11.787], [8.296, 3.264, 10.998], [3.107, 3.1, 7.09], [0.102, 6.146, 6.925], [7.594, 2.522, 5.531], [7.888, 10.376, 5.664], [9.789, 2.982, 10.479], [9.104, 5.886, 6.397], [1.35, 9.315, 8.126], [3.213, 0.158, 13.685], [9.86, 10.426, 9.721], [0.524, 5.302, 10.856], [2.081, 4.222, 7.625], [1.308, 1.248, 7.401], [0.946, 4.78, 6.618], [2.177, 1.953, 5.017], [3.135, 0.61, 12.109], [8.712, 1.345, 7.724], [7.128, 9.716, 10.929], [7.343, 9.203, 6.664], [6.665, 4.953, 6.123], [7.67, 2.015, 11.797], [1.139, 9.95, 5.537], [6.106, -0.025, 11.963], [3.923, 5.588, 9.34], [8.544, 0.18, 8.848], [5.803, 9.532, 7.056], [6.145, 2.661, 7.594], [0.892, 7.412, 6.276], [7.179, 6.339, 8.282], [8.276, 4.507, 12.045], [1.374, 3.644, 8.977], [1.733, 1.125, 11.485], [2.012, 0.276, 8.512], [4.918, 3.121, 5.279], [3.204, 5.499, 10.737], [10.025, 1.533, 5.435], [1.832, 0.943, 9.913], [10.102, 9.576, 11.089], [4.992, 4.383, 9.131], [3.613, 2.255, 5.79], [4.753, 6.982, 9.11], [8.563, 9.404, 11.668], [1.775, 9.278, 20.846], [8.781, 7.607, 21.976], [0.042, 5.17, 20.368], [0.027, 5.907, 18.326], [8.792, 2.265, 19.798], [8.729, 2.285, 15.938], [8.791, 4.181, 20.874], [3.875, 4.495, 16.908], [5.209, 7.497, 18.162], [7.032, 6.362, 22.104], [0.3, 5.776, 14.463], [7.18, 0.647, 19.59], [5.279, 1.214, 21.551], [3.098, 9.035, 13.928], [5.614, 3.628, 17.173], [5.412, 2.46, 13.015], [5.324, 6.261, 16.493], [3.615, 1.802, 16.322], [3.522, -0.121, 21.383], [7.023, -0.122, 21.395], [5.279, 7.615, 21.97], [6.953, 8.456, 18.567], [3.538, 3.319, 19.147], [7.185, 3.502, 15.108], [1.875, 4.009, 16.721], [3.534, 8.801, 22.686], [8.563, 6.57, 16.248], [8.782, 1.211, 21.567], [-0.07, -0.102, 17.674], [1.518, 2.069, 15.897], [3.63, 0.131, 17.61], [3.542, 5.173, 20.367], [3.516, 5.934, 18.403], [1.781, 1.215, 21.549], [8.731, 9.338, 17.115], [1.77, 6.708, 20.17], [7.06, 4.954, 16.572], [3.406, 0.751, 19.562], [8.709, 1.427, 17.805], [7.127, 5.86, 18.429], [1.771, 2.28, 19.759], [5.292, 4.187, 20.864], [8.849, 4.032, 17.019], [0.021, -0.123, 21.394], [5.272, 6.707, 20.164], [3.531, 6.36, 22.107], [5.347, 1.11, 18.065], [0.027, 8.797, 22.695], [5.252, 9.332, 16.886], [6.999, -0.066, 17.636], [7.021, 8.8, 22.695], [1.77, 9.508, 16.893], [1.791, 4.185, 20.865], [0.032, 6.356, 22.113], [7.046, 3.214, 19.435], [7.047, 5.171, 20.366], [0.046, 3.25, 19.358], [1.614, 1.367, 17.832], [7.587, 6.841, 13.082], [5.28, 9.28, 20.834], [5.363, 2.347, 15.057], [-0.182, 0.875, 15.907], [0.165, 5.047, 16.34], [8.743, 7.486, 18.176], [5.307, 2.28, 19.746], [1.778, 7.61, 21.975], [4.634, 0.487, 14.366], [0.04, 8.498, 18.587], [-0.036, 0.696, 19.58], [8.784, 6.704, 20.168], [8.775, 9.274, 20.849], [1.788, 7.538, 18.25], [10.256, 8.775, 14.102], [2.618, 4.948, 13.01], [5.9, 8.863, 14.414], [1.681, 6.79, 16.396], [1.471, 8.455, 15.068], [1.54, 2.8, 11.586], [2.017, 1.06, 14.27], [3.516, 8.582, 18.549], [9.248, 7.07, 14.243]]}, "run_times": ["melt and quench of 2 cells with the learned potential PET-MAD, 64 runs (153 atoms): 2,117 to 4,718 s each on 4 vCPUs (AMD EPYC, Intel Xeon).", "r²SCAN relaxation, 128 runs (153 atoms): 93 to 873 s each on 16 vCPUs (AMD EPYC, Intel Xeon).", "HSE06 single point, 4 runs (153 atoms): 339 to 853 s each on 16 vCPUs (AMD EPYC, Intel Xeon)."]}